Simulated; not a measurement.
{"formula": "Cu2CdSnTe4", "space_group": "I-42m", "property": "point defect", "of": {"defect": "Te vacancy"}, "method": {"name": "DD-RSH-CAM supercell at one k-point, with the atoms held where r²SCAN+rVV10 left them after a search in PBEsol, and corrected for its size", "program": "VASP 6.6.1, with our DFT code for the band gap and the permittivities, and pydefect 0.10.1 for the correction", "known_error": "Seven anion vacancies' levels were 0.2 eV from measured ones on average."}, "notes": ["Those differ slightly, which adds to the error of any difference between the runs, and can by itself fail a check.", "The remaining notes are on the crystal's structure and ground state.", "r²SCAN+rVV10 puts Cu's and Ag's filled d levels too high, so such a compound's gap is typically 0.6 to 1.1 eV too narrow, and can close.", "With spin–orbit coupling a gap in r²SCAN+rVV10 is usually too narrow, so it needn't be nearer the real one than the gap without."], "caution": "Some of these results are doubtful; see the notes after them.", "values": {"host_band_gap_eV": 0.85, "stable_charges": [0], "further_charges_may_be_stable": true, "transition_levels": []}, "structure": {"cell": {"a": 6.218, "c": 12.299}, "sites": [["Cu", "4d", 0, 0.5, 0.25], ["Cd", "2a", 0, 0, 0], ["Sn", "2b", 0, 0, 0.5], ["Te", "8i", 0.2479, 0.2479, 0.358]], "relaxed_in": "r²SCAN+rVV10", "starting_structure": "a calculated one from the Materials Project"}, "ground_state": {"method": "r²SCAN+rVV10", "program": "our DFT code", "energy_above_hull_meV_per_atom": 12, "magnetic_order": "none"}, "notes_on_the_results": {"notes": ["Charges from +2 to 0 were calculated, in a supercell of 48 atoms whose images lie 11.6 Å apart. There, at one mean-value k-point, away from Γ, VASP relaxed six defect structures with PBEsol, and then, with r²SCAN+rVV10, the best at each charge that the defect held. A relaxation stops, often at its first step in the second functional, once it is predicted to gain under 4 meV more in the first or 8 meV in the second, and that gain is counted. One that runs out of steps may have up to 50 meV left. The size correction (after Kumagai and Oba) uses a static permittivity of 12.9 to 13.7 by axis, from our DFT code's perturbation theory with r²SCAN. That functional gives this crystal a direct gap of only 0.21 eV, so the permittivity is a rough one, from a coarse k-mesh that avoids the points of high symmetry.", "VASP then ran DD-RSH-CAM on one of the defect's structures and on the perfect cell, with the atoms held. Those are the states that were stable in r²SCAN or might become so, and the hybrid hasn't tested any other charge. The valence-band top is the perfect cell's highest level, moved by r²SCAN's step from its k-point to the true top, and the gap of 0.9 eV is DD-RSH-CAM's by our DFT code. Spin–orbit coupling is left out, and may narrow that gap by up to a few tenths of an eV. DD-RSH-CAM's share of exact exchange falls from 100% at short range to 7% at long range, which is the inverse of the crystal's electronic permittivity, and is half way between at 0.4 Å. In our tests DD-RSH-CAM gives Cu₂O its measured gap, but makes those of CuCl, CuBr and CuI 0.5 to 0.8 eV too wide.", "The defect is neutral at every Fermi level, with no level found in the gap. No positive state was found to be stable in the gap. No negative state was found to be stable in the gap.", "Counting from the valence-band top, the study from r²SCAN+rVV10's energies, in HSE06's gap of 0.7 eV, has no level in the gap.", "At a charge of 0, its 2 nearest Cu (at first 2.57 Å away) move about 0.55 Å outwards, its nearest Sn (at first 2.79 Å away) moves about 0.7 Å inwards, and its nearest Cd (at first 2.82 Å away) moves about 0.45 Å outwards.", "No run was made at a negative charge, since the search stops where PBEsol shows no level of the defect's own for more electrons, so such a state isn't ruled out."]}, "run_times": {"this_property": ["Our DFT code, r²SCAN DFPT permittivity and Born charges with their ground state (8 atoms, 144 k-points, 9×9×9 k-mesh for the density and further k-points of its own for the field's response): 83 s on 16 vCPUs (AMD EPYC).", "Our DFT code, RPA@r²SCAN dielectric matrix at one q-point with its ground state (8 atoms, 4 k-points, 992 empty bands, 150 eV screening cutoff): 25 s on 16 vCPUs (AMD EPYC).", "Our DFT code, DD-RSH-CAM single point, 2 runs (8 atoms, 75 k-points): 67 s to 1.8 min each on 16 vCPUs.", "Our DFT code, DD-RSH-CAM's screened stand-in single point with band energies, 2 runs (8 atoms, 75 k-points): 77 s (bands at 3 k-points) and 97 s (bands at 2 k-points) on 16 vCPUs (AMD EPYC).", "Our DFT code, r²SCAN single point, 2 runs (8 atoms): 9 s (36 k-points) and 13 s (144 k-points) on 4 vCPUs (AMD EPYC).", "Our DFT code, r²SCAN single point with band energies, 4 runs (8 atoms): from 9 s (5×5×5 k-mesh, bands at 3 k-points) to 23 s (5×5×5 k-mesh, bands at 61 k-points) on 4 vCPUs (AMD EPYC), summing to 54 s.", "Our DFT code, HSE06 single point with band energies, 2 runs (8 atoms, 75 k-points): 79 s (bands at 2 k-points) and 1.8 min (bands at 3 k-points) on 16 vCPUs (AMD EPYC).", "Our DFT code, HSE06 single point (8 atoms, 75 k-points): 40 s on 16 vCPUs (AMD EPYC).", "Our DFT code, r²SCAN DFPT permittivity and Born charges with their ground state (8 atoms, 32 k-points): 8.8 min on 4 vCPUs (AMD EPYC).", "Our DFT code, r²SCAN DFPT Γ-point phonons with their ground state (8 atoms, 32 k-points): 29 min on 4 vCPUs (AMD EPYC).", "pydefect, finite-size charge corrections, 3 runs: 2 to 3 s each on 4 vCPUs (AMD EPYC), summing to 7 s.", "Its runs, timed or not, include those on the perfect crystal, and the semilocal search for the defect's structures."]}}